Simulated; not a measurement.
{"formula": "BaBi2Mo4O16", "space_group": "C2/c", "property": "vacancy", "of": {"defect": "O vacancy", "site": ["O", "8f", 0.1173, 0.4178, 0.3317], "charge": 0}, "method": {"name": "r²SCAN supercell, relaxed in a fixed cell", "program": "dft", "known_error": "In 25 pure metals the vacancy's energy was 0.3 eV from the measured one on average and up to 1.1 eV off, and O's in twelve oxides 0.8 eV and up to 1.9; no alloy or metallic compound was checked, and of magnetic compounds only two oxides, whose O vacancies were 0.3 and 0.9 eV too high."}, "notes": ["It is in a supercell of 138 atoms that repeats every 10.3 Å.", "In the compound the chemical potential of O is at most its element's, and wherever it is lower, the vacancy costs less by as much.", "Only the neutral defect was calculated, though in a crystal with a gap a charged one may cost less.", "An element's sites are numbered in the order in which the structure lists them.", "The values leave out spin–orbit coupling.", "The remaining notes are on the crystal's structure and ground state.", "With spin–orbit coupling a gap in r²SCAN is usually too narrow, so it needn't be nearer the real one than the gap without."], "caution": "The crystal's structure or ground state is in some doubt; see the notes after the results.", "structure": {"cell": {"a": 5.324, "b": 12.87, "c": 19.54, "beta": 91.58}, "sites": [["Ba", "4e", 0, 0.0291, 0.25], ["Bi", "8f", 0.0023, 0.1489, 0.4615], ["Mo", "8f", 0.003, 0.2609, 0.8483], ["Mo", "8f", 0.0185, 0.4415, 0.0915], ["O", "8f", 0.1173, 0.4178, 0.3317], ["O", "8f", 0.1197, 0.1419, 0.8232], ["O", "8f", 0.1501, 0.3279, 0.049], ["O", "8f", 0.1645, 0.246, 0.5715], ["O", "8f", 0.2082, 0.307, 0.713], ["O", "8f", 0.2366, 0.149, 0.1368], ["O", "8f", 0.2351, 0.4856, 0.4641], ["O", "8f", 0.2455, 0.4578, 0.6063]], "relaxed_in": "r²SCAN", "starting_structure": "a calculated one from the Materials Project"}, "values": {"formation_energy_with_its_atom_put_in_its_element_eV": 4.2, "element_as": "O₂ molecules", "change_of_net_moment_muB": 0.0}, "ground_state": {"method": "r²SCAN", "program": "dft", "energy_above_hull_meV_per_atom": 0, "magnetic_order": "none"}, "notes_on_the_results": {"notes": ["Of the sites that DFT relaxed, the cheapest is O1.", "The atom was taken from O7, but on relaxing, a neighbour on O1 moves into its place.", "Some of its spins oppose each other, with up to 0.4 μB on one atom. The crystal's gap in r²SCAN is 3.26 eV, and the vacancy leaves 2.0 electrons in it, about 2.2 eV above the valence band.", "A learned potential (PET-OMat) gave DFT its first guesses, and found no other low minimum by pushing the atoms around this vacancy. Also relaxed: O5, 0.28 eV higher (its largest move is O's 1.35 Å, its shortest new contact is Mo–O at 1.94 Å and its highest filled level lies about 2.4 eV above the valence band); O8, 0.38 eV higher (its largest move is O's 0.78 Å, its shortest new contact is Mo–O at 2.34 Å and its highest filled level lies about 1.4 eV above the valence band); a starting structure on O1, 0.43 eV higher (its largest move is O's 0.37 Å, its shortest new contact is Mo–O at 2.18 Å and its highest filled level lies about 2.7 eV above the valence band); O6, 0.44 eV higher; O4 from the undistorted crystal, 0.48 eV higher; O3 from a pushed guess, whose vacancy moves to a neighbouring O2 site, 0.57 eV higher; O3 from its first guess, 0.60 eV higher; O2, 0.66 eV higher; O7 from the undistorted crystal, 0.67 eV higher.", "The remaining notes are on the crystal's structure and ground state.", "The ground state's band edges weren't searched for again with spin–orbit coupling, so its gap with that may be too wide.", "Without spin–orbit coupling, a wide gap in r²SCAN of an oxide of Bi is typically within about 10% of the measured edge of absorption."]}, "run_times": {"this_property": ["The learned potential PET-OMat, relaxations of a supercell with a vacancy (137 atoms, 8 defect positions): 10 min on 16 vCPUs (AMD EPYC).", "r²SCAN relaxation in a fixed cell, 25 runs (4 k-points): from 80 s (137 atoms, 9 steps) to 5.0 min (137 atoms, spin-polarised, 10 steps) on 16 vCPUs (AMD EPYC), summing to 66 min.", "r²SCAN single point, 50 runs: from 20 s (46 atoms, 48 k-points) to 4.7 min (137 atoms, 16 k-points, spin-polarised) on 16 vCPUs (AMD EPYC), summing to 77 min.", "Together these used 41 vCPU-hours.", "Its runs, timed or not, include those on the perfect crystal, but not any shared ones behind its element's energy."]}}